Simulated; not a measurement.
{"formula": "Dy7Ir2Te2", "space_group": "Imm2", "property": "electric field gradients and quadrupole couplings", "method": {"name": "r²SCAN", "program": "our DFT code", "known_error": "These runs use's own PAW data, which differ from the ground state's."}, "notes": ["The gradients are for atoms at rest. Vzz is the tensor's principal value of largest size. A coupling is the size of eQVzz/h, for the isotope's tabulated quadrupole moment Q (Stone, IAEA, INDC(NDS)-0833, 2021). A site's number counts its element's sites in the structure's order.", "Spin–orbit coupling is left out, which can move the gradients at and beside Ir and Te. In our tests it moved some heavy elements' by next to nothing, and Bi's in Bi₂Se₃ by over half.", "In our tests on five metals of lanthanides with 4f in the core, each relaxed in both codes, our DFT code's and VASP's gradients at atoms other than the lanthanide and Pt differed by up to a quarter, and small ones and their asymmetries by more.", "Any hyperfine field from the 4f moments of Dy is left out.", "The remaining notes are on the crystal's structure and ground state.", "Dy is calculated as trivalent, with its 4f electrons held in the core, so their moment and levels are left out. Its PAW file is pslibrary's, regenerated with an added f projector that was set by agreement with VASP.", "The ground state's values with spin–orbit coupling are our DFT code's without it, plus the changes that VASP finds in r²SCAN, since our DFT code can't add it with our PAW files that hold 4f electrons in the core."], "caution": "Some of these results are doubtful; see the notes after them.", "values": {"sites": {"Dy1": {"Vzz_1e21_V_per_m2": null}, "Dy2": {"Vzz_1e21_V_per_m2": null}, "Dy3": {"Vzz_1e21_V_per_m2": null}, "Dy4": {"Vzz_1e21_V_per_m2": null}, "Ir": {"Vzz_1e21_V_per_m2": 26.1, "asymmetry": 0.48, "Vzz_axis": "along a", "isotope": "191Ir", "quadrupole_coupling_size_MHz": 515, "highest_NQR_line_MHz": 267}, "Te1": {"Vzz_1e21_V_per_m2": -9.33, "asymmetry": 0.15}, "Te2": {"Vzz_1e21_V_per_m2": -2.72, "asymmetry": 0.96}}}, "structure": {"cell": {"a": 3.947, "b": 15.701, "c": 9.436}, "sites": [["Dy", "2a", 0, 0, 0], ["Dy", "4d", 0, 0.131, 0.4147], ["Dy", "4d", 0, 0.3148, 0.625], ["Dy", "4d", 0, 0.3536, 0.2682], ["Ir", "4d", 0, 0.2394, 0.9271], ["Te", "2a", 0, 0, 0.6627], ["Te", "2b", 0, 0.5, 0.7605]], "relaxed_in": "r²SCAN", "starting_structure": "a calculated one from the Materials Project"}, "ground_state": {"method": "r²SCAN", "program": "our DFT code", "energy_above_hull_meV_per_atom": null, "magnetic_order_without_4f_moments": "none"}, "notes_on_the_results": {"notes": ["In 10²¹ V/m², Vzz comes out as −8.22 (asymmetry 0.51) at Dy1, +13.4 (asymmetry 0.41) at Dy2, +8.14 (asymmetry 0.58) at Dy3 and +5.8 (asymmetry 0.52) at Dy4. That isn't given as a value, since the 4f electrons are frozen as a round shell, which leaves out their own gradient.", "By Löwdin's projections in our DFT code, Ir's d orbitals hold 8.09 electrons, and dxy + dx²−y² − (dxz + dyz)/2 − dz² is +0.01, with z along the axis of Vzz. These counts move charge from anions to cations, so they compare only between sites with like neighbours, and to about 0.03 electron. A positive imbalance makes Vzz more positive, but uneven p orbitals, which aren't counted, often outweigh it.", "The gradient at Ir is less sure than the known error says.", "At Te1 and Te2, a coarser mesh of k-points may change the gradient by up to a quarter, or by 0.04 × 10²¹ V/m² where it is small.", "Where the asymmetry is near 1, Vzz's sign and axis say little.", "The remaining notes are on the crystal's structure and ground state.", "We don't give the energy above the hull, which is in doubt."]}, "run_times": {"this_property": ["Our DFT code, r²SCAN single point with electric field gradients (11 atoms, 640 k-points): 2.7 min on 4 vCPUs (Intel Xeon).", "Our DFT code, r²SCAN single point with electric field gradients on a coarser k-mesh as a check (11 atoms, 320 k-points): 90 s on 4 vCPUs (Intel Xeon).", "Our DFT code, r²SCAN single point (11 atoms, 320 k-points): 81 s on 4 vCPUs (AMD EPYC).", "Together these used 22 vCPU-minutes."]}}